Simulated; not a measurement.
{"formula": "Cm(IO3)3", "space_group": "P2_1/c", "property": "effective masses", "method": {"name": "r²SCAN without spin–orbit coupling or phonons, as the bare bands' conductivity masses, averaged over each edge's carriers at 300 K", "program": "The DFT code and BoltzTraP2 26.3.1"}, "notes": ["A carrier's mass is the harmonic mean over directions.", "The distance to the next band is the least at one k-point, among the states within 0.1 eV of the edge.", "The moments are held in their order, which a real crystal may have lost at 300 K. Another order, even of nearly the same energy, can halve or double a heavy mass.", "In reality an actinide's 5f bands are much changed by spin–orbit coupling and by correlation, which are left out, so the figures for any edge that is made of them are only a rough guide.", "Coordinates of k are in the reciprocal axes of the conventional cell.", "The remaining notes are on the crystal's structure and ground state.", "A real form can lie above another if it is made at high pressure or temperature. DFT can also misrank two forms, as r²SCAN puts rutile above anatase, and hcp Co above bcc.", "Nearly all the compounds of Cm from which the hull is built are copies of like elements' compounds, so a missing competing phase is likelier than usual.", "The gap in r²SCAN is typically 20 to 30% too narrow, by our tests.", "With spin–orbit coupling a gap in r²SCAN is usually too narrow, so it needn't be nearer the real one than the gap without.", "r²SCAN can choose the wrong magnetic order, or give one to a crystal that really has none."], "caution": "Some of these results are doubtful; see the notes after them.", "values": {"electron_mass_mₑ": 4.3, "electron_masses_by_direction_mₑ": {"along b": 3.5, "at 14° from [101]": 3.6, "at 20° from [10−1]": 7.1}, "electron_density_of_states_mass_mₑ": 7.2, "effective_density_of_conduction_states_at_300_K_per_cm3": 4.8e+20, "conduction_bottom_at": "near k = (0.33, 0.4, −0.33)", "distance_to_the_next_conduction_band_of_its_spin_eV": 0.0, "hole_mass_mₑ": 22, "hole_masses_by_direction_mₑ": {"along a": 11, "along b": 46, "normal to the ab plane": 49}, "hole_density_of_states_mass_mₑ": 17, "effective_density_of_valence_states_at_300_K_per_cm3": 1.7e+21, "valence_top_at": "zone-boundary point k = (0.5, 0, 0)", "distance_to_the_next_valence_band_of_its_spin_eV": 0.0}, "structure": {"cell": {"a": 7.25, "b": 8.605, "c": 13.542, "beta": 99.9}, "sites": [["Cm", "4e", 0.1753, 0.2442, 0.1444], ["I", "4e", 0.1708, 0.708, 0.1125], ["I", "4e", 0.2685, 0.0196, 0.891], ["I", "4e", 0.3284, 0.5426, 0.8592], ["O", "4e", 0.0229, 0.523, 0.3865], ["O", "4e", 0.0286, 0.1698, 0.4844], ["O", "4e", 0.1469, 0.6885, 0.8257], ["O", "4e", 0.1633, 0.5301, 0.1838], ["O", "4e", 0.238, 0.2063, 0.8269], ["O", "4e", 0.3204, 0.0752, 0.0213], ["O", "4e", 0.3396, 0.0289, 0.2343], ["O", "4e", 0.3604, 0.6649, 0.046], ["O", "4e", 0.4763, 0.1727, 0.6327]], "relaxed_in": "r²SCAN", "starting_structure": "a measured one from the Crystallography Open Database"}, "ground_state": {"method": "r²SCAN", "program": "dft", "energy_above_hull_meV_per_atom": 7, "magnetic_order": "antiferromagnetic", "kind_of_order_is_decided_in_this_method": false}, "notes_on_the_results": {"notes": ["The valence band comes within 0.02 eV of its top at a point near k = (0.33, 0.4, −0.33) too.", "HSE06 puts a band edge in another valley, so the masses may differ from these.", "The remaining notes are on the crystal's structure and ground state.", "The crystal lies 7 meV per atom above another structure of this formula, in space group P2_1/c too but with its atoms arranged differently.", "The magnetic order is undecided, since the lowest states are too close to rank with confidence.", "The gap depends on the order: in r²SCAN and on the same k-points, another state, with a net moment of 3.5 μB per formula unit, has a gap that is 0.08 eV narrower.", "The ground state's band edges weren't searched for again with spin–orbit coupling, so its gap with that may be too wide."], "on_the_method": {"known_error": "We have no test on magnets or on bands as narrow as its electrons' and holes', whose masses depend strongly on the functional, and whose real carriers often hop as small polarons."}}, "run_times": {"this_property": ["r²SCAN single point with band energies, 9 runs (52 atoms, 48 k-points, spin-polarised): from 3.1 min (bands at 1 k-point) to 47 min (bands at 199 k-points) on 16 vCPUs, summing to 3.3 h.", "BoltzTraP2, band interpolation and Boltzmann transport (52 atoms, 44 bands, 423 irreducible k-points): 11 s on 4 vCPUs (Intel Xeon).", "Together these used 53 vCPU-hours."]}}